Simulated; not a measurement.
{"formula": "AgMoO2(PO4)", "space_group": "P2_1/c", "property": "point defect", "of": {"defect": "O vacancy", "site": ["O", "4e", 0.0373, 0.1644, 0.7556]}, "method": {"name": "r²SCAN supercell at one k-point, searched from several starting structures in PBEsol, corrected for its size, and set against HSE06's band edges", "program": "VASP 6.6.1, with our DFT code for the band edges and the permittivity, and pydefect 0.10.1 for the correction", "known_error": "Seven anion vacancies' levels were 0.6 eV from measured ones on average; formation energies were 0.5 eV off for Schottky and Frenkel pairs, nearly all in halides, and a like calculation of neutral oxygen vacancies was 0.8 eV off."}, "notes": ["Only the nearest neighbours are listed, so longer bonds may be left out. In such a compound of Mo, HSE06's gap may be too wide as well as too narrow, and the levels' depths err with it. The edges' error also passes into the formation energies of charged states, and of those with a shallow or localised carrier.", "The remaining notes are on the crystal's structure and ground state.", "r²SCAN puts Cu's and Ag's filled d levels too high, so such a compound's gap is typically 0.8 to 1.5 eV too narrow, and can close."], "caution": "Some of these results are doubtful; see the notes after them.", "structure": {"cell": {"a": 6.346, "b": 11.924, "c": 13.408, "beta": 115.66}, "sites": [["Ag", "4e", 0.0829, 0.213, 0.1255], ["Ag", "4e", 0.3725, 0.7019, 0.8587], ["Mo", "4e", 0.1438, 0.1014, 0.8851], ["Mo", "4e", 0.3759, 0.6019, 0.1311], ["P", "4e", 0.1897, 0.1129, 0.4356], ["P", "4e", 0.3663, 0.5414, 0.6233], ["O", "4e", 0.0373, 0.1644, 0.7556], ["O", "4e", 0.0626, 0.5683, 0.1208], ["O", "4e", 0.1072, 0.9613, 0.8581], ["O", "4e", 0.1492, 0.6164, 0.5959], ["O", "4e", 0.1957, 0.2374, 0.4656], ["O", "4e", 0.2741, 0.6752, 0.0078], ["O", "4e", 0.2918, 0.0704, 0.0624], ["O", "4e", 0.2955, 0.096, 0.3526], ["O", "4e", 0.3342, 0.0509, 0.5429], ["O", "4e", 0.444, 0.7037, 0.2316], ["O", "4e", 0.4765, 0.1083, 0.9174], ["O", "4e", 0.4961, 0.5248, 0.7476]], "relaxed_in": "r²SCAN", "starting_structure": "a calculated one from the Materials Project"}, "values": {"host_band_gap_eV": 3.35, "stable_charges": null, "transition_levels": [{"charges": "+2/+1", "above_valence_band_eV": 1.78, "below_conduction_band_eV": 1.57}, {"charges": "+1/0", "above_valence_band_eV": null, "below_conduction_band_eV": null}], "formation_energy_with_fermi_level_at_valence_band_top_eV": {"+2": -2.21, "+1": -0.42, "0": null}, "formation_energy_with_fermi_level_in_mid_gap_eV": 1.15, "growth_for_these_energies": {"favours_the_defect": "most", "chemical_potentials_from_elements_at_0_K_eV": {"O": -1.58}, "in_equilibrium_with": ["elemental Ag", "solid Mo₂O₂(PO₄)(P₂O₇) from Alexandria", "solid Mo₃O₆(P₂O₇) (structure by analogy)"]}, "opposite_growth": {"chemical_potentials_from_elements_at_0_K_eV": {"O": -1.1}, "in_equilibrium_with": ["O₂ gas at 1000 K and 1 bar"], "adds_to_formation_energy_eV": 0.48}, "unpaired_electrons": {"+2": 0, "+1": 1, "0": 0}, "capture_of_a_carrier": {"charge_before": 1, "captures": "hole", "zero_phonon_line_eV": 1.78, "relaxation_energy_eV": 0.87, "mean_phonon_energy_meV": 91, "huang_rhys_factor": null, "classical_barrier_to_nonradiative_capture_eV": 0.24, "emission_peak_if_radiative_eV": 0.91, "emission_width_at_300_K_eV": 0.68}}, "ground_state": {"method": "r²SCAN", "program": "our DFT code", "energy_above_hull_meV_per_atom": 0, "magnetic_order": "none"}, "notes_on_the_results": {"notes": ["Charges from +2 to −2 were calculated, in a supercell of 144 atoms whose images lie 12.7 Å apart. There, at one mean-value k-point, away from Γ, VASP relaxed eleven defect structures with PBEsol, and then, with r²SCAN, the best at each charge that the defect held. A relaxation stops, often at its first step in the second functional, once it is predicted to gain under 4 meV more in the first or 8 meV in the second, and that gain is counted. One that runs out of steps may have up to 50 meV left. The size correction (after Kumagai and Oba) uses a static permittivity of 12.9 to 18.3 by axis. Of three sites it is on the one that is lowest at a charge of +2, by 0.15 and 0.22 eV in PBEsol. Its other charges were started only there, and on another site its levels may differ. Of the twelve sites that O has, only three were calculated.", "Aligned by the mean electrostatic potential, HSE06's valence-band top lies 0.84 eV below r²SCAN's, and its conduction-band bottom 0.37 eV above r²SCAN's, whose gap is 2.15 eV with the supercell's settings. Unless it is said below, a deep level stays put while those edges move, so its depth changes by that edge's shift.", "At a charge of +2, one O atom nearby moves 1.2 Å, to lie between two empty sites, and then has 1 Mo at 1.67 Å, while one other O atom moves 1.1 Å towards the site. At a charge of +1, with one unpaired electron and 80% of the atoms' spin on one Mo, its nearest Mo (at first 1.74 Å away) moves about 0.35 Å outwards. At a charge of −1, with one unpaired electron and 80% of the atoms' spin on one Mo, one Ag atom nearby moves 1.4 Å towards the site, and then has 1 O at 2.36 Å, 1 Ag at 2.65 Å and 1 Mo at 2.70 Å.", "At a charge of 0 it or the atoms near it can rearrange, but the best such structure that was found misses being stable by 0.26 eV where it comes nearest: one Ag atom nearby moves 1.1 Å towards the site, and then has 6 O at 2.60 to 3.00 Å, 1 Ag at 2.80 Å and 1 Mo at 2.88 Å.", "At a charge of +1 the defect can capture a hole from the valence-band top, which frees 1.78 eV. The atoms then move, by 5.7 amu^½ Å in mass-weighted distance, and give 0.87 eV to phonons, so the emission peaks at 0.91 eV. Of that relaxation, 0.26 eV is the correction for the cell's size, mostly for the ions' polarisation beyond it. The motion and its forces are only those within the cell. By the forces that set off that motion, the phonons' mean energy is 91 meV, and so the Huang–Rhys factor is 9.6. That makes the band 0.66 eV wide at half its height in the cold, and 0.68 eV at 300 K. The two states' parabolas cross 0.24 eV up, which is the classical barrier to capture without light. Any error in HSE06's gap passes into these energies. Stiff modes rule the phonons' mean energy, and far softer ones the atoms' motion, so that Huang–Rhys factor can't be trusted. The hole is taken from its band's edge, though by this method it first traps itself in this crystal, by 0.62 eV, which would lower the zero-phonon line by as much. In our tests in GaN, this method's emission peaks were 0.15 to 0.9 eV too low.", "At a charge of −1, but for the move of the conduction-band bottom to HSE06's, electrons are bound hardly more deeply than in the perfect crystal, if at all, and may lie on the host. So that charge isn't counted. The closed shell at a charge of 0 came out unstable beside a stable open one, from whose structure it wasn't started. So a lower form or spin of it may have been missed, and its energy and levels aren't settled. Whether a charge more negative than 0 is stable isn't known, since that turns on an energy that this method can't give.", "These numbers aren't settled, and are only for information. The charges that came out stable are +2, +1 and −1. With the Fermi level at the valence-band top, the formation energy came out at 2.69 eV at a charge of 0, 5.27 eV at −1 and 9.59 eV at −2. Counted from the valence-band top, the runs put the level (+1/−1) at 2.85 eV.", "O₂ is taken as no richer than at 1000 K and 1 bar, and all else is at 0 K. With the Fermi level less than 1.10 eV above the valence-band top its energy is below zero, so it would form until it had pushed the Fermi level back."]}, "run_times": {"this_property": ["Our DFT code, r²SCAN single point (72 atoms, 12 k-points): 20 s on 16 vCPUs (Intel Xeon).", "Our DFT code, HSE06 single point with band energies (72 atoms, 6 k-points, bands at 1 k-point): 4.4 min on 32 vCPUs (Intel Xeon).", "Our DFT code, r²SCAN single point with band energies (72 atoms, 24 k-points, bands at 4 k-points): 16 s on 16 vCPUs (AMD EPYC).", "Our DFT code, r²SCAN DFPT Γ-point phonons, permittivity and Born charges with their ground state (72 atoms, 20 k-points, further k-points of its own for the field's response): 19 min on 16 vCPUs (Intel Xeon).", "pydefect, finite-size charge corrections, 16 runs: 2 to 3 s each on 4 vCPUs, summing to 38 s.", "Its runs, timed or not, include those on the perfect crystal, and any on an element, but not those behind its hull of competing phases."]}}